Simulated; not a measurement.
{"formula": "Ca3ZnP", "space_group": "Pnma", "property": "orbital make-up of the electronic states", "method": {"name": "r²SCAN+rVV10, with Löwdin's projections of the states", "program": "our DFT code", "known_error": "In our tests on 61 crystals, our DFT code and VASP agreed within 0.05 eV on a centre and 1 point on a share nine times in ten, but another choice of orbitals often changes a share by 10 to 60% of itself, and typically moves a centre by 0.1 eV, or by 0.3 for an early metal's d and 0.7 for a metal's p."}, "notes": ["Our DFT code projects the states on free atoms' orbitals, made orthogonal by Löwdin's method, and our own script averages over energy, so counts and shares are approximate.", "A shell's centre is the mean energy of the middle 80% of its filled states, over all its element's atoms, and its marks are the means around their 10% and 90% points. Its count includes its share of the bonds, so a formally empty shell has one too.", "In our tests against measurement (in arXiv:1505.05245 and arXiv:2007.11150), r²SCAN put the d states of Zn and Cd 1.6 to 3.2 eV too high.", "Energies are from the valence-band top, and states are counted down to −17 eV. A shell may have gaps between its marks, so its centre is a mean and needn't be a level. Weight in a distant band can pull a mark far out, and the centre too.", "The shares of the highest filled and the lowest empty state are means over any states that are degenerate with them. Those within 0.3 eV can differ, since a flatter band nearby can outweigh that state.", "The empty d shell of Ca is projected on for the shares, and not for the counts.", "The d shell of Ca is wide enough to take in part of the neighbours' states, so its weight in the filled states can be too high.", "The remaining notes are on the crystal's structure and ground state.", "r²SCAN+rVV10 can choose the wrong magnetic order, or give one to a crystal that really has none."], "caution": "Some of these results are doubtful; see the notes after them.", "values": {"filled_shells": {"Zn 3d": {"electrons_per_atom": 10.0, "centre_eV": -7.01, "lower_mark_eV": -7.1, "upper_mark_eV": -7.0}, "P 3p": {"electrons_per_atom": 5.0, "centre_eV": -2.34, "lower_mark_eV": -3.1, "upper_mark_eV": -1.5}}, "shares_within_0.3_eV_of_the_valence_band_top_percent": {"Ca 3d": 45, "P 3p": 8, "the rest": 47}, "shares_within_0.3_eV_of_the_conduction_band_bottom_percent": {"Ca 3d": 58, "P 3p": 3, "the rest": 38}, "shares_of_the_highest_filled_state_percent": {"Ca 3d": 45, "P 3p": 8, "the rest": 47}, "shares_of_the_lowest_empty_state_percent": {"Ca 3d": 52, "P 3p": 3, "the rest": 45}}, "structure": {"cell": {"a": 7.506, "b": 4.354, "c": 16.843}, "sites": [["Ca", "4c", 0.0173, 0.25, 0.0972], ["Ca", "4c", 0.1659, 0.25, 0.7106], ["Ca", "4c", 0.3684, 0.25, 0.944], ["Zn", "4c", 0.138, 0.25, 0.3004], ["P", "4c", 0.2643, 0.25, 0.5398]], "relaxed_in": "r²SCAN+rVV10", "starting_structure": "a calculated one from the Open Quantum Materials Database"}, "ground_state": {"method": "r²SCAN+rVV10", "program": "our DFT code", "energy_above_hull_meV_per_atom": 66, "magnetic_order": "antiferromagnetic"}, "notes_on_the_results": {"notes": ["The rest of the states lies in shells that aren't named, such as most elements' outer s, or in no orbital, as between the atoms. At the valence-band top and lowest empty state it is so large that the named shells are a poor description. Most metals' empty p shells aren't projected on, so their neighbours' counts and shares take in part of that weight.", "The remaining notes are on the crystal's structure and ground state.", "In r²SCAN+rVV10, a gap as narrow as this crystal's is often half the real one, or less."]}, "run_times": {"this_property": ["Our DFT code, r²SCAN+rVV10 single point with density of states, 2 runs (40 atoms, 48 k-points, 224-point k-mesh for the density of states, spin-polarised): 9.7 to 11 min each on 16 vCPUs (Intel Xeon).", "Of these, the runs added for the analysis of the shells (methods run: r²SCAN+rVV10) used 2.9 vCPU-hours.", "Of these, the runs added for the analysis of the band edges (methods run: r²SCAN+rVV10) used 2.6 vCPU-hours.", "A calculation may also rest on runs that weren't added for it."]}}